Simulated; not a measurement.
{"formula": "Ta2V3Si", "space_group": "P6_3/mmc", "property": "phonon-limited electrical resistivity", "method": {"name": "Harmonic phonons and their coupling to the electrons by linear response in r²SCAN, without spin–orbit coupling, and then the Boltzmann equation, whose result our own script scales to the converged plasma energy", "program": "dft", "known_error": "In our tests it gave 0.35 to 1.6 times the measured resistivities of 37 compounds, and typically 0.85 times."}, "notes": ["The mesh of phonons stands for a supercell 15 Å wide. The electrons' smearing of 0.4 eV, with which the phonons were calculated, can hide a weak charge-density wave. For the sums over the Fermi surface, the phonons and their coupling were interpolated onto a much denser mesh.", "The resistivity that is given without an axis is the inverse of the conductivity's mean over directions, the mean free path is a mean too, and the plasma energy a root mean square.", "Spin fluctuations are left out, and if they are strong here they would add to the resistivity. Spin–orbit coupling is left out, which may matter with Ta.", "In our tests on 20 superconductors, λ in r²SCAN was typically 1.5 times the value inferred from experiment."], "caution": "Some of these results are doubtful; see the notes after them.", "structure": {"cell": {"a": 4.915, "c": 8.349}, "sites": [["Ta", "4f", "1/3", "2/3", 0.0616], ["V", "6h", 0.8292, 0.6584, 0.25], ["Si", "2a", 0, 0, 0]], "relaxed_in": "r²SCAN", "starting_structure": "a calculated one from the Materials Project"}, "values": {"resistivity_300K_microohm_cm": 74, "resistivity_by_axis_300K_microohm_cm": {"a": 96, "c": 51}, "resistivity_rise_300K_percent_per_K": 0.38, "resistivity_77K_microohm_cm": 9.9, "resistivity_of_8nm_wire_along_best_of_three_axes_300K_microohm_cm": 59, "current_weighted_mean_free_path_300K_nm": 2.0, "drude_lifetime_300K_fs": 5.6, "electronic_thermal_conductivity_by_wiedemann_franz_300K_W_per_m_K": 9.9, "plasma_energy_eV": 3.4, "plasma_energy_by_axis_eV": {"a": 3.1, "c": 4.0}, "root_mean_square_fermi_speed_1e6_m_per_s": 0.28, "states_of_both_spins_at_fermi_level_per_eV_per_atom": 0.86, "electron_phonon_coupling_lambda": 0.85, "transport_electron_phonon_coupling": 0.81, "phonon_energy_below_which_half_of_the_transport_coupling_lies_meV": 22, "phonon_energy_below_which_half_of_the_resistivity_at_77K_lies_meV": 14}, "ground_state": {"method": "r²SCAN", "program": "dft", "energy_above_hull_meV_per_atom": 36, "magnetic_order": "none"}, "notes_on_the_results": {"notes": ["The density of states is averaged over much less than 0.1 eV, and a mean over that range differs from it.", "In μΩ cm, the resistivity is 1207 times the transport coupling, λ_tr, over the square of the plasma energy in eV, times 0.94 for how fully 300 K excites the phonons, and times 0.96 for the rest: the current favours the states that scatter least, and the bands change within kT of the Fermi level. The rise with temperature and the value at 77 K are by Ziman's formula, which at 77 K lay 10 to 80% above the full Boltzmann equation in our tests.", "The mean free path is so short that a real crystal's resistivity would begin to saturate, below the value given. The wire is a square one along c, the best of three directions at right angles, whose walls scatter every electron diffusely. Wires in other directions may differ: in our two tests on cubic metals, they gave up to 7% more in NiAl, and about twice as much in ReO₃.", "The mean free path isn't scaled to the converged plasma energy, and its convergence with the mesh for the Fermi surface wasn't checked. With an eighth of the points on the mesh for the Fermi surface, the resistivity comes out 2% higher, and changes by up to 4% along single directions, and the wire's differs by 4%. The density of states on the mesh for the Fermi surface is 5% above the converged one, so λ is probably about as much too high. The figure that is given for the states at the Fermi level is the converged one, and not the mesh's. The phonons' own mesh wasn't refined. At q = (0.5, 0, 0) and q = (0.5, 0, 0.5) in the reciprocal axes of the cell that is given, where a distortion would double the primitive cell, the phonons are merely interpolated, so an instability there could be missed."]}, "run_times": {"this_property": ["r²SCAN single point, 2 runs (12 atoms): 6 s (75 k-points) and 18 s (600 k-points) on 4 vCPUs.", "r²SCAN relaxation (12 atoms, 320 k-points, 2 steps): 14 s on 4 vCPUs (Intel Xeon 6975P-C).", "r²SCAN DFPT electron–phonon coupling with its ground state, Boltzmann resistivity and Eliashberg equations (12 atoms, 144 k-points, 18-point q-mesh, 3,888-point fine k- and q-mesh): 80 min on 60 vCPUs (AMD EPYC).", "Together these used 80 vCPU-hours."]}}